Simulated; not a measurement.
{"material": "amorphous B₀.₆Nb₀.₄O₁.₉ on InGaSb₂", "family": "amorphous insulators on silicon, germanium and other cubic channels", "design": {"channel": "InGaSb2", "host": "B", "guest": "Nb", "share": 0.4, "nitrogen": 0}, "what": "one periodic stack of amorphous B₀.₆Nb₀.₄O₁.₉ and InGaSb₂(001), with two interfaces", "formula": "Ga24In24Nb25B37O130Sb40", "method": "A stack is periodic, with two abrupt interfaces on InGaSb₂(001), and has no native oxide, interlayer, hydrogen or fixed charge. Both of the channel's faces end in Ga and In. The insulator has just enough extra anions to take the electrons of the faces' cut bonds. The channel is an unstrained, ordered cell of eight atoms, and not a random alloy. The insulator was melted and quenched between the faces by the learned potential PET-MAD, with every mass set to 25 u, under restraints that keep the channel whole, its back bonds free of anions, the anions apart and the film unpolarised. Then r²SCAN relaxed it for up to about eight steps at one k-point, with the channel's inner planes held, and lined up the two sides by the potentials at their atoms. The insulator's edges are medians over 6 cells of the glass alone, which PET-MAD quenched and r²SCAN relaxed. They are from PBE0 with 1/ε∞ of exact exchange, in one snapshot of PET-MAD's zero-point and 300 K vibrations. The channel's edges are HSE06's at r²SCAN's lattice, with the valence edge raised as spin–orbit coupling raises r²SCAN's. The code is our DFT code, but for the channel's lattice and spin–orbit shift and the glass's ε∞, which are VASP's.", "check_against_measurements": {"summary": "This method failed its check, against internal photoemission from one group on 12 channels and photoemission from seven groups on silicon. Between channels, a change in the insulator's conduction edge over the channel's valence edge was 0.68 eV off (root mean square), where 0.5 was allowed and predicting no change gives 0.70. A change of insulator was 0.69 eV off for electrons, against 0.64, and 0.87 for holes, against 0.92. Without silica, both were about twice as far off as predicting no change. Against internal photoemission, the conduction edges of insulators other than silica lay 0.5 eV too low on silicon, on average, and 0.5 eV too high on germanium. Barriers for holes were 0.7 eV too high on average, and Al₂O₃'s and HfO₂'s on silicon 0.9 to 2.3 eV too high. Nine of the alloy channels weren't compared, SiGe among them. The channel's gap, which the barrier for electrons subtracts, is unchecked, as are the density, the permittivity and the bonds.", "properties": {}}, "caveats": ["The potential feels no long-range field, and it sets where the ions near the interface end up, and so the interface's dipole. Melting eight pairs again in r²SCAN moved their mean barriers by up to 0.7 eV, and the standard errors leave that out.", "A stack has a gap if r²SCAN gives it over 0.3 eV at its one k-point. The others are averaged in, and the mean is unsound if they are the majority.", "By our own rule, a cell is partly crystallised if its cations' strongest Bragg peak is over half a perfect crystal's. Glassy ones have 0.15 to 0.4 of it, and some lie between.", "The hybrid's gaps of these glasses can miss those of real films by about 2 eV either way. Silica's is 9.9 eV against a measured 8.9 (Afanas'ev and Stesmans, 2000)."], "caution": "Some of these results are doubtful; see the notes after them.", "this_stack": {"electron_barrier_ev": 1.363, "hole_barrier_ev": 4.768, "r2scan_gap_at_one_k_point_ev": 0.606}, "mean_of_all_stacks": {"electron_barrier_ev": 1.807, "hole_barrier_ev": 4.324, "percent_with_a_gap": 90.0}, "partly_crystallised": false, "strongest_bragg_peak_of_the_cations": 0.107, "mean_atom_of_the_channel_faces": {"bonds_to_insulator_anions": 2.312, "bonds_to_insulator_cations": 0.0, "bonds_along_the_face": 0.0, "share_with_under_four_bonds": 0.0}, "largest_force_left_ev_angstrom": 0.312, "quench_ps": 14.1, "structure_from_learned_potential": {"lattice_angstrom": [[12.697, 0.0, 0.0], [0.0, 12.697, 0.0], [0.0, 0.0, 37.429]], "sites_fractional": [["Ga", 0.974, 0.988, 0.4192], ["In", 0.2671, 0.2484, 0.426], ["Ga", 0.9995, 0.4808, 0.4216], ["In", 0.2968, 0.7903, 0.4344], ["Ga", 0.5241, 0.9933, 0.4236], ["In", 0.6973, 0.1982, 0.4259], ["Ga", 0.499, 0.5128, 0.4226], ["In", 0.7706, 0.7293, 0.4354], ["Sb", 0.1273, 0.3673, 0.3808], ["Sb", 0.3973, 0.1212, 0.3828], ["Sb", 0.1287, 0.8799, 0.3861], ["Sb", 0.384, 0.6416, 0.3824], ["Sb", 0.613, 0.3721, 0.3843], ["Sb", 0.8686, 0.1285, 0.3805], ["Sb", 0.6347, 0.8572, 0.3842], ["Sb", 0.8929, 0.6241, 0.3829], ["Ga", 0.9978, 0.2492, 0.3397], ["In", 0.2527, 0.0043, 0.3409], ["Ga", 0.0097, 0.7561, 0.3418], ["In", 0.2534, 0.507, 0.3405], ["Ga", 0.502, 0.2521, 0.3398], ["In", 0.7461, 0.9948, 0.3391], ["Ga", 0.5064, 0.7533, 0.3399], ["In", 0.751, 0.4986, 0.3419], ["Sb", 0.1164, 0.125, 0.2968], ["Sb", 0.3836, 0.375, 0.2968], ["Sb", 0.1164, 0.625, 0.2968], ["Sb", 0.3836, 0.875, 0.2968], ["Sb", 0.6164, 0.125, 0.2968], ["Sb", 0.8836, 0.375, 0.2968], ["Sb", 0.6164, 0.625, 0.2968], ["Sb", 0.8836, 0.875, 0.2968], ["Ga", 0.0, 0.0, 0.2544], ["In", 0.25, 0.25, 0.2544], ["Ga", 0.0, 0.5, 0.2544], ["In", 0.25, 0.75, 0.2544], ["Ga", 0.5, 0.0, 0.2544], ["In", 0.75, 0.25, 0.2544], ["Ga", 0.5, 0.5, 0.2544], ["In", 0.75, 0.75, 0.2544], ["Sb", 0.1164, 0.375, 0.212], ["Sb", 0.3836, 0.125, 0.212], ["Sb", 0.1164, 0.875, 0.212], ["Sb", 0.3836, 0.625, 0.212], ["Sb", 0.6164, 0.375, 0.212], ["Sb", 0.8836, 0.125, 0.212], ["Sb", 0.6164, 0.875, 0.212], ["Sb", 0.8836, 0.625, 0.212], ["Ga", 0.0, 0.25, 0.1696], ["In", 0.25, 0.0, 0.1696], ["Ga", 0.0, 0.75, 0.1696], ["In", 0.25, 0.5, 0.1696], ["Ga", 0.5, 0.25, 0.1696], ["In", 0.75, 0.0, 0.1696], ["Ga", 0.5, 0.75, 0.1696], ["In", 0.75, 0.5, 0.1696], ["Sb", 0.1164, 0.125, 0.1272], ["Sb", 0.3836, 0.375, 0.1272], ["Sb", 0.1164, 0.625, 0.1272], ["Sb", 0.3836, 0.875, 0.1272], ["Sb", 0.6164, 0.125, 0.1272], ["Sb", 0.8836, 0.375, 0.1272], ["Sb", 0.6164, 0.625, 0.1272], ["Sb", 0.8836, 0.875, 0.1272], ["Ga", 0.0001, 0.997, 0.0854], ["In", 0.2422, 0.2601, 0.0865], ["Ga", 0.0137, 0.4906, 0.0848], ["In", 0.2525, 0.7444, 0.0854], ["Ga", 0.5043, 0.9993, 0.0852], ["In", 0.7427, 0.2591, 0.0851], ["Ga", 0.4925, 0.5083, 0.084], ["In", 0.7486, 0.7505, 0.0859], ["Sb", 0.0943, 0.3467, 0.0415], ["Sb", 0.3908, 0.1412, 0.0495], ["Sb", 0.1168, 0.8697, 0.045], ["Sb", 0.362, 0.6152, 0.0386], ["Sb", 0.5996, 0.3735, 0.0447], ["Sb", 0.8623, 0.106, 0.0461], ["Sb", 0.6057, 0.8634, 0.0424], ["Sb", 0.8923, 0.6261, 0.0475], ["Ga", 0.9789, 0.1614, 0.9937], ["In", 0.2472, 0.0176, 0.0132], ["Ga", 0.9731, 0.7721, 0.0044], ["In", 0.2296, 0.4563, 0.9972], ["Ga", 0.4686, 0.2536, 0.9927], ["In", 0.764, 0.954, 0.0011], ["Ga", 0.4477, 0.7796, 0.0033], ["In", 0.7302, 0.52, 0.0135], ["O", 0.3673, 0.5139, 0.7905], ["O", 0.194, 0.8501, 0.564], ["O", 0.4723, 0.8999, 0.9127], ["B", 0.1528, 0.1066, 0.5369], ["O", 0.4764, 0.4544, 0.745], ["O", 0.6485, 0.5362, 0.9027], ["O", 0.8822, 0.9347, 0.7442], ["Nb", 0.8424, 0.9369, 0.6954], ["O", 0.2655, 0.9861, 0.6332], ["B", 0.6849, 0.0614, 0.69], ["O", 0.8945, 0.7424, 0.5973], ["Nb", 0.6102, 0.6497, 0.9431], ["O", 0.6615, 0.9766, 0.8742], ["O", 0.9279, 0.2809, 0.9705], ["O", 0.8754, 0.9376, 0.5937], ["B", 0.435, 0.5386, 0.7628], ["O", 0.1491, 0.1796, 0.9078], ["O", 0.9901, 0.6829, 0.9603], ["O", 0.3086, 0.5062, 0.4992], ["O", 0.1811, 0.2079, 0.8172], ["O", 0.0668, 0.9428, 0.9183], ["Nb", 0.8223, 0.3838, 0.4826], ["O", 0.7335, 0.8313, 0.5319], ["O", 0.9753, 0.1823, 0.7076], ["O", 0.8935, 0.1787, 0.7745], ["O", 0.9389, 0.3499, 0.5139], ["O", 0.7608, 0.3162, 0.9152], ["O", 0.7569, 0.9518, 0.9442], ["O", 0.7526, 0.4462, 0.9623], ["B", 0.913, 0.1251, 0.8079], ["Nb", 0.5126, 0.455, 0.5762], ["O", 0.4307, 0.3686, 0.5375], ["Nb", 0.8398, 0.2228, 0.7317], ["O", 0.402, 0.3576, 0.8231], ["B", 0.6477, 0.5129, 0.5181], ["Nb", 0.4248, 0.405, 0.8706], ["O", 0.8728, 0.3653, 0.7284], ["B", 0.327, 0.426, 0.4729], ["O", 0.7427, 0.2699, 0.4755], ["Nb", 0.7641, 0.9752, 0.8341], ["B", 0.8395, 0.7366, 0.8246], ["O", 0.9636, 0.0766, 0.9508], ["O", 0.9986, 0.0795, 0.456], ["O", 0.8199, 0.6351, 0.7329], ["B", 0.1067, 0.1275, 0.8191], ["O", 0.5872, 0.2826, 0.9623], ["Nb", 0.9843, 0.4532, 0.7511], ["O", 0.3464, 0.5001, 0.5809], ["Nb", 0.2362, 0.8552, 0.6104], ["O", 0.1341, 0.0136, 0.5207], ["Nb", 0.5796, 0.3438, 0.7414], ["O", 0.0749, 0.3981, 0.7909], ["O", 0.2457, 0.0008, 0.9562], ["O", 0.0828, 0.3264, 0.7286], ["Nb", 0.1676, 0.579, 0.4903], ["O", 0.3994, 0.3908, 0.9833], ["B", 0.5492, 0.6818, 0.7432], ["O", 0.3945, 0.9079, 0.9872], ["O", 0.1953, 0.3708, 0.9442], ["B", 0.6927, 0.4014, 0.8171], ["O", 0.9086, 0.7948, 0.9168], ["O", 0.5532, 0.5001, 0.9675], ["Nb", 0.6377, 0.3788, 0.9308], ["B", 0.3289, 0.9473, 0.7596], ["B", 0.7474, 0.2215, 0.8326], ["O", 0.7153, 0.565, 0.6863], ["O", 0.5574, 0.7858, 0.7349], ["O", 0.6406, 0.454, 0.5484], ["O", 0.0511, 0.9299, 0.7694], ["O", 0.8766, 0.4149, 0.4388], ["O", 0.4284, 0.6654, 0.649], ["B", 0.7243, 0.6101, 0.7192], ["O", 0.8062, 0.8322, 0.8368], ["O", 0.5676, 0.0158, 0.9533], ["Nb", 0.0807, 0.3304, 0.5], ["O", 0.4584, 0.641, 0.757], ["O", 0.2333, 0.9226, 0.7734], ["B", 0.663, 0.8084, 0.5051], ["O", 0.2107, 0.6444, 0.451], ["O", 0.0852, 0.8455, 0.6303], ["O", 0.3529, 0.0739, 0.9028], ["O", 0.542, 0.5304, 0.6646], ["O", 0.8226, 0.7132, 0.7898], ["O", 0.5981, 0.5925, 0.4456], ["B", 0.8454, 0.6283, 0.7686], ["O", 0.6765, 0.7191, 0.4843], ["O", 0.4914, 0.71, 0.9613], ["B", 0.1425, 0.9633, 0.7859], ["O", 0.9661, 0.6197, 0.9029], ["O", 0.9674, 0.4953, 0.9636], ["O", 0.1171, 0.2042, 0.524], ["O", 0.5339, 0.5836, 0.6038], ["O", 0.8911, 0.5387, 0.781], ["O", 0.7816, 0.1024, 0.7016], ["O", 0.6525, 0.7696, 0.9168], ["B", 0.9472, 0.6044, 0.8668], ["Nb", 0.9079, 0.9456, 0.9256], ["O", 0.0618, 0.4838, 0.4692], ["Nb", 0.2967, 0.4086, 0.5489], ["O", 0.6312, 0.4035, 0.6993], ["O", 0.5688, 0.3181, 0.881], ["O", 0.8686, 0.8044, 0.6736], ["O", 0.6998, 0.6562, 0.9799], ["O", 0.8976, 0.7272, 0.4734], ["B", 0.0363, 0.578, 0.9667], ["B", 0.6202, 0.5165, 0.8667], ["O", 0.295, 0.4477, 0.8832], ["O", 0.2527, 0.7277, 0.6392], ["O", 0.6262, 0.3985, 0.7894], ["O", 0.6975, 0.2477, 0.7456], ["O", 0.8719, 0.9944, 0.8835], ["B", 0.4907, 0.8695, 0.7384], ["O", 0.6768, 0.9809, 0.7997], ["O", 0.0568, 0.2573, 0.4572], ["O", 0.6036, 0.0869, 0.4471], ["Nb", 0.4146, 0.0061, 0.9463], ["O", 0.2069, 0.107, 0.5691], ["O", 0.3542, 0.0463, 0.747], ["O", 0.5949, 0.1149, 0.6888], ["O", 0.8927, 0.8803, 0.4388], ["B", 0.3574, 0.4074, 0.7943], ["O", 0.483, 0.23, 0.7355], ["O", 0.6531, 0.1855, 0.8453], ["O", 0.9934, 0.5168, 0.8525], ["O", 0.5784, 0.8709, 0.498], ["B", 0.3079, 0.0819, 0.6413], ["O", 0.1062, 0.373, 0.8681], ["O", 0.9068, 0.0066, 0.8023], ["O", 0.8196, 0.1401, 0.8312], ["O", 0.3513, 0.2582, 0.888], ["B", 0.0599, 0.2186, 0.7249], ["O", 0.0459, 0.5462, 0.7263], ["O", 0.4866, 0.7223, 0.4744], ["O", 0.6357, 0.6183, 0.7405], ["O", 0.3823, 0.8082, 0.6076], ["B", 0.5043, 0.5963, 0.6381], ["Nb", 0.8823, 0.3855, 0.9422], ["O", 0.4646, 0.4182, 0.9237], ["O", 0.1475, 0.4369, 0.5304], ["O", 0.2525, 0.2893, 0.576], ["Nb", 0.122, 0.064, 0.9382], ["O", 0.9822, 0.8487, 0.5359], ["B", 0.9466, 0.8146, 0.4623], ["O", 0.2554, 0.3426, 0.4751], ["O", 0.4113, 0.1421, 0.9675], ["O", 0.5285, 0.3611, 0.6081], ["Nb", 0.139, 0.8608, 0.5123], ["B", 0.0155, 0.429, 0.8717], ["O", 0.3677, 0.0932, 0.6722], ["B", 0.0795, 0.1464, 0.452], ["B", 0.629, 0.5001, 0.6815], ["B", 0.464, 0.442, 0.9594], ["O", 0.3996, 0.8654, 0.7579], ["O", 0.514, 0.5219, 0.8598], ["O", 0.6929, 0.4811, 0.8432], ["Nb", 0.9432, 0.8522, 0.6313], ["O", 0.6984, 0.9549, 0.6825], ["O", 0.1341, 0.5788, 0.9779], ["O", 0.1791, 0.1215, 0.4439], ["O", 0.7671, 0.322, 0.8233], ["O", 0.9326, 0.9856, 0.6614], ["O", 0.9486, 0.3942, 0.8978], ["Nb", 0.6197, 0.92, 0.9167], ["O", 0.7392, 0.4973, 0.4979], ["O", 0.5704, 0.5817, 0.5094], ["B", 0.2498, 0.1886, 0.5883], ["O", 0.8874, 0.6714, 0.8484], ["O", 0.4034, 0.4294, 0.4486], ["O", 0.0061, 0.1587, 0.8244], ["O", 0.9066, 0.8834, 0.9853], ["B", 0.5723, 0.2183, 0.8655], ["O", 0.141, 0.0265, 0.8155], ["O", 0.1241, 0.1635, 0.7484], ["B", 0.9489, 0.9568, 0.772], ["B", 0.5018, 0.8284, 0.4751], ["B", 0.9519, 0.7034, 0.9252], ["Nb", 0.8626, 0.8325, 0.5586], ["Nb", 0.2062, 0.3201, 0.9006], ["B", 0.3594, 0.7278, 0.6314], ["Nb", 0.1643, 0.2922, 0.7754], ["O", 0.12, 0.1248, 0.9882], ["B", 0.5774, 0.6489, 0.4776], ["O", 0.0483, 0.8439, 0.4721], ["O", 0.2918, 0.1697, 0.6214], ["O", 0.2989, 0.348, 0.771], ["O", 0.1338, 0.6889, 0.5188], ["O", 0.2567, 0.8456, 0.4866], ["O", 0.5182, 0.9612, 0.7218], ["B", 0.3968, 0.1574, 0.8872], ["O", 0.4454, 0.8938, 0.4526], ["O", 0.4938, 0.1481, 0.8712], ["Nb", 0.4569, 0.095, 0.712]]}, "structure_after_r2scan": {"lattice_angstrom": [[12.697, 0.0, 0.0], [0.0, 12.697, 0.0], [0.0, 0.0, 37.429]], "sites_fractional": [["Ga", 0.9754, 0.9907, 0.4174], ["In", 0.2746, 0.2453, 0.4252], ["Ga", 0.999, 0.4753, 0.4208], ["In", 0.291, 0.7869, 0.43], ["Ga", 0.5184, 0.9967, 0.4186], ["In", 0.6963, 0.1994, 0.4217], ["Ga", 0.514, 0.5293, 0.4158], ["In", 0.7519, 0.7181, 0.4301], ["Sb", 0.1307, 0.3638, 0.3815], ["Sb", 0.3968, 0.1246, 0.3795], ["Sb", 0.1267, 0.8791, 0.3852], ["Sb", 0.3849, 0.6472, 0.379], ["Sb", 0.6182, 0.3755, 0.3819], ["Sb", 0.8711, 0.1317, 0.3795], ["Sb", 0.6332, 0.8583, 0.3825], ["Sb", 0.8948, 0.6213, 0.3821], ["Ga", 1.0, 0.2507, 0.3391], ["In", 0.251, 0.0031, 0.3401], ["Ga", 0.0091, 0.7548, 0.341], ["In", 0.2524, 0.5057, 0.3406], ["Ga", 0.5045, 0.2557, 0.3381], ["In", 0.748, 0.9962, 0.3388], ["Ga", 0.5081, 0.7573, 0.3375], ["In", 0.7551, 0.5002, 0.3402], ["Sb", 0.1164, 0.125, 0.2968], ["Sb", 0.3836, 0.375, 0.2968], ["Sb", 0.1164, 0.625, 0.2968], ["Sb", 0.3836, 0.875, 0.2968], ["Sb", 0.6164, 0.125, 0.2968], ["Sb", 0.8836, 0.375, 0.2968], ["Sb", 0.6164, 0.625, 0.2968], ["Sb", 0.8836, 0.875, 0.2968], ["Ga", 0.0, 0.0, 0.2544], ["In", 0.25, 0.25, 0.2544], ["Ga", 0.0, 0.5, 0.2544], ["In", 0.25, 0.75, 0.2544], ["Ga", 0.5, 0.0, 0.2544], ["In", 0.75, 0.25, 0.2544], ["Ga", 0.5, 0.5, 0.2544], ["In", 0.75, 0.75, 0.2544], ["Sb", 0.1164, 0.375, 0.212], ["Sb", 0.3836, 0.125, 0.212], ["Sb", 0.1164, 0.875, 0.212], ["Sb", 0.3836, 0.625, 0.212], ["Sb", 0.6164, 0.375, 0.212], ["Sb", 0.8836, 0.125, 0.212], ["Sb", 0.6164, 0.875, 0.212], ["Sb", 0.8836, 0.625, 0.212], ["Ga", 0.0, 0.25, 0.1696], ["In", 0.25, 0.0, 0.1696], ["Ga", 0.0, 0.75, 0.1696], ["In", 0.25, 0.5, 0.1696], ["Ga", 0.5, 0.25, 0.1696], ["In", 0.75, 0.0, 0.1696], ["Ga", 0.5, 0.75, 0.1696], ["In", 0.75, 0.5, 0.1696], ["Sb", 0.1164, 0.125, 0.1272], ["Sb", 0.3836, 0.375, 0.1272], ["Sb", 0.1164, 0.625, 0.1272], ["Sb", 0.3836, 0.875, 0.1272], ["Sb", 0.6164, 0.125, 0.1272], ["Sb", 0.8836, 0.375, 0.1272], ["Sb", 0.6164, 0.625, 0.1272], ["Sb", 0.8836, 0.875, 0.1272], ["Ga", 0.9964, 0.9984, 0.0845], ["In", 0.2399, 0.2621, 0.0866], ["Ga", 0.0108, 0.4927, 0.0847], ["In", 0.2503, 0.7453, 0.0847], ["Ga", 0.5058, 0.9971, 0.0851], ["In", 0.749, 0.2522, 0.084], ["Ga", 0.4942, 0.504, 0.0845], ["In", 0.7523, 0.7478, 0.085], ["Sb", 0.0892, 0.3471, 0.0407], ["Sb", 0.3835, 0.1345, 0.0493], ["Sb", 0.1087, 0.8674, 0.0427], ["Sb", 0.3614, 0.6098, 0.0389], ["Sb", 0.599, 0.3652, 0.0441], ["Sb", 0.8703, 0.1092, 0.039], ["Sb", 0.6125, 0.8648, 0.0408], ["Sb", 0.8957, 0.6269, 0.043], ["Ga", 0.9914, 0.1667, 0.986], ["In", 0.2295, 0.0242, 0.0131], ["Ga", 0.9721, 0.7734, 0.9981], ["In", 0.223, 0.4617, 0.9975], ["Ga", 0.4624, 0.245, 0.9947], ["In", 0.7626, 0.9573, 0.9952], ["Ga", 0.4534, 0.7713, 0.0056], ["In", 0.7303, 0.5139, 0.0144], ["O", 0.3599, 0.5044, 0.7938], ["O", 0.194, 0.8409, 0.5588], ["O", 0.4668, 0.9137, 0.9089], ["B", 0.1269, 0.0853, 0.5373], ["O", 0.455, 0.4757, 0.7412], ["O", 0.63, 0.5337, 0.903], ["O", 0.895, 0.9817, 0.7412], ["Nb", 0.8741, 0.0183, 0.6919], ["O", 0.2847, 0.9836, 0.6301], ["B", 0.6852, 0.0892, 0.6873], ["O", 0.8659, 0.7996, 0.6011], ["Nb", 0.5973, 0.6426, 0.9451], ["O", 0.6607, 0.9627, 0.8712], ["O", 0.935, 0.2802, 0.9593], ["O", 0.8942, 0.9846, 0.5809], ["B", 0.417, 0.5458, 0.7661], ["O", 0.1299, 0.1875, 0.9023], ["O", 0.9915, 0.6852, 0.952], ["O", 0.314, 0.5047, 0.4939], ["O", 0.1554, 0.2364, 0.8211], ["O", 0.0792, 0.9498, 0.9103], ["Nb", 0.8097, 0.3859, 0.4794], ["O", 0.7263, 0.8637, 0.5269], ["O", 0.961, 0.1653, 0.7123], ["O", 0.8776, 0.2173, 0.7779], ["O", 0.9172, 0.3485, 0.5143], ["O", 0.7451, 0.3081, 0.9142], ["O", 0.7609, 0.9578, 0.9375], ["O", 0.7471, 0.443, 0.9609], ["B", 0.8914, 0.1539, 0.8105], ["Nb", 0.512, 0.447, 0.5695], ["O", 0.456, 0.3614, 0.5265], ["Nb", 0.8245, 0.2538, 0.734], ["O", 0.397, 0.348, 0.8263], ["B", 0.6443, 0.5246, 0.5124], ["Nb", 0.4027, 0.4091, 0.8744], ["O", 0.8749, 0.3847, 0.723], ["B", 0.3509, 0.4311, 0.4675], ["O", 0.7279, 0.2747, 0.4721], ["Nb", 0.7604, 0.9819, 0.8329], ["B", 0.8633, 0.7565, 0.8146], ["O", 0.9782, 0.0727, 0.9458], ["O", 0.0049, 0.0821, 0.4541], ["O", 0.792, 0.6294, 0.7291], ["B", 0.0778, 0.1586, 0.8268], ["O", 0.5741, 0.2771, 0.9606], ["Nb", 0.0021, 0.4632, 0.7417], ["O", 0.3439, 0.4626, 0.5706], ["Nb", 0.2336, 0.8605, 0.6045], ["O", 0.1097, 0.9971, 0.5188], ["Nb", 0.5592, 0.3665, 0.74], ["O", 0.0971, 0.423, 0.782], ["O", 0.2482, 0.979, 0.9581], ["O", 0.0728, 0.312, 0.7283], ["Nb", 0.1684, 0.5679, 0.4857], ["O", 0.3916, 0.3824, 0.985], ["B", 0.5238, 0.6995, 0.7515], ["O", 0.4019, 0.8987, 0.988], ["O", 0.1866, 0.3714, 0.9448], ["B", 0.6572, 0.4084, 0.8177], ["O", 0.9198, 0.8039, 0.9087], ["O", 0.5456, 0.4905, 0.9676], ["Nb", 0.627, 0.3739, 0.931], ["B", 0.3191, 0.9884, 0.7646], ["B", 0.7118, 0.2232, 0.8354], ["O", 0.6476, 0.6146, 0.69], ["O", 0.5246, 0.8002, 0.7393], ["O", 0.6427, 0.4704, 0.5439], ["O", 0.0511, 0.9562, 0.7741], ["O", 0.8754, 0.4057, 0.437], ["O", 0.3912, 0.6419, 0.6436], ["B", 0.6871, 0.6338, 0.7236], ["O", 0.8203, 0.846, 0.828], ["O", 0.5721, 0.9931, 0.9563], ["Nb", 0.0573, 0.3134, 0.5054], ["O", 0.4351, 0.6513, 0.7643], ["O", 0.2321, 0.9815, 0.785], ["B", 0.6543, 0.8303, 0.5018], ["O", 0.2043, 0.6342, 0.446], ["O", 0.082, 0.8847, 0.6221], ["O", 0.3099, 0.078, 0.9065], ["O", 0.5208, 0.5175, 0.6572], ["O", 0.831, 0.7268, 0.7812], ["O", 0.6073, 0.6181, 0.4405], ["B", 0.8493, 0.6419, 0.7599], ["O", 0.6687, 0.736, 0.4842], ["O", 0.4771, 0.7017, 0.9611], ["B", 0.1313, 0.0003, 0.7941], ["O", 0.9868, 0.6361, 0.892], ["O", 0.964, 0.4983, 0.9535], ["O", 0.0819, 0.1835, 0.5286], ["O", 0.5061, 0.5766, 0.5978], ["O", 0.9223, 0.5667, 0.767], ["O", 0.7721, 0.154, 0.6965], ["O", 0.6416, 0.7655, 0.9186], ["B", 0.9649, 0.6237, 0.8559], ["Nb", 0.9141, 0.953, 0.9212], ["O", 0.0566, 0.4781, 0.4684], ["Nb", 0.3142, 0.3754, 0.5342], ["O", 0.6224, 0.4317, 0.7007], ["O", 0.5457, 0.3172, 0.8835], ["O", 0.8978, 0.8801, 0.6736], ["O", 0.6854, 0.6496, 0.982], ["O", 0.8813, 0.725, 0.4654], ["B", 0.0336, 0.5797, 0.9597], ["B", 0.5967, 0.5204, 0.8678], ["O", 0.2682, 0.4499, 0.8784], ["O", 0.2275, 0.7339, 0.6338], ["O", 0.5941, 0.4128, 0.7885], ["O", 0.6863, 0.2773, 0.7459], ["O", 0.8727, 0.0046, 0.8794], ["B", 0.4652, 0.8889, 0.7401], ["O", 0.676, 0.9933, 0.7973], ["O", 0.072, 0.2565, 0.4604], ["O", 0.6034, 0.0865, 0.4414], ["Nb", 0.412, 0.9931, 0.9492], ["O", 0.1918, 0.0832, 0.5675], ["O", 0.3456, 0.0782, 0.7458], ["O", 0.5861, 0.1237, 0.6868], ["O", 0.8867, 0.8861, 0.4339], ["B", 0.355, 0.397, 0.7978], ["O", 0.4742, 0.2493, 0.7296], ["O", 0.6238, 0.1787, 0.8501], ["O", 0.9776, 0.5236, 0.8435], ["O", 0.567, 0.8878, 0.4927], ["B", 0.3134, 0.0841, 0.6359], ["O", 0.0664, 0.3863, 0.8751], ["O", 0.8998, 0.0398, 0.8011], ["O", 0.7931, 0.1525, 0.8315], ["O", 0.3273, 0.262, 0.8901], ["B", 0.0471, 0.2043, 0.7292], ["O", 0.0652, 0.532, 0.7095], ["O", 0.4815, 0.733, 0.4705], ["O", 0.618, 0.6464, 0.7513], ["O", 0.3707, 0.793, 0.6036], ["B", 0.4743, 0.5825, 0.6321], ["Nb", 0.8712, 0.3889, 0.9371], ["O", 0.4375, 0.4268, 0.9251], ["O", 0.1541, 0.4087, 0.5248], ["O", 0.2776, 0.2461, 0.5567], ["Nb", 0.1468, 0.0603, 0.931], ["O", 0.9693, 0.8262, 0.5343], ["B", 0.932, 0.8135, 0.4566], ["O", 0.3026, 0.3339, 0.473], ["O", 0.4177, 0.132, 0.9652], ["O", 0.5365, 0.3505, 0.5998], ["Nb", 0.1264, 0.8438, 0.5082], ["B", 0.9795, 0.4452, 0.8687], ["O", 0.3599, 0.1113, 0.6687], ["B", 0.0899, 0.1437, 0.4527], ["B", 0.5959, 0.5237, 0.6817], ["B", 0.4521, 0.4369, 0.9613], ["O", 0.3831, 0.9011, 0.7633], ["O", 0.4902, 0.5253, 0.8615], ["O", 0.6656, 0.49, 0.8421], ["Nb", 0.9437, 0.913, 0.6256], ["O", 0.7248, 0.9919, 0.68], ["O", 0.1287, 0.578, 0.9732], ["O", 0.1887, 0.119, 0.4443], ["O", 0.7211, 0.3228, 0.8238], ["O", 0.9374, 0.0548, 0.6484], ["O", 0.8913, 0.426, 0.8882], ["Nb", 0.617, 0.9138, 0.9159], ["O", 0.7315, 0.5077, 0.4905], ["O", 0.564, 0.5893, 0.5031], ["B", 0.256, 0.1642, 0.5785], ["O", 0.9358, 0.7035, 0.8344], ["O", 0.4208, 0.4495, 0.4424], ["O", 0.9783, 0.1937, 0.8299], ["O", 0.9039, 0.8816, 0.9776], ["B", 0.5455, 0.2135, 0.8718], ["O", 0.1087, 0.0566, 0.8246], ["O", 0.1134, 0.1578, 0.7536], ["B", 0.9502, 0.992, 0.7722], ["B", 0.4925, 0.84, 0.4705], ["B", 0.9647, 0.7126, 0.9166], ["Nb", 0.8524, 0.8637, 0.5557], ["Nb", 0.1801, 0.3271, 0.9006], ["B", 0.3335, 0.717, 0.627], ["Nb", 0.1631, 0.2951, 0.775], ["O", 0.1342, 0.1319, 0.9795], ["B", 0.5754, 0.6663, 0.4747], ["O", 0.0344, 0.8349, 0.4687], ["O", 0.3014, 0.1632, 0.6119], ["O", 0.3031, 0.3361, 0.7722], ["O", 0.1308, 0.6786, 0.514], ["O", 0.2435, 0.839, 0.4818], ["O", 0.4904, 0.9675, 0.7164], ["B", 0.3661, 0.1595, 0.8932], ["O", 0.4338, 0.8996, 0.447], ["O", 0.4688, 0.144, 0.8816], ["Nb", 0.4469, 0.1092, 0.7084]]}, "definitions": "The barrier for holes is the channel's valence edge less the insulator's, and that for electrons is the insulator's conduction edge less the channel's. By our own rule, the glass's valence edge passes over one filled level for every 20 anions, which in oxides usually puts it 0.2 to 0.7 eV under the highest, and with nitrogen can put it further. Its conduction edge passes over up to as many empty levels that are spread over fewer than ten atoms.", "notes_on_the_results": {"caveats": ["The channel has next to no gap in this calculation, and any that the real one has would lower the barrier for electrons."]}, "run_times": ["r²SCAN and HSE06 on the channel's crystal in our DFT code (8 atoms): 296 s on 16 vCPUs (Intel Xeon).", "melt, quench and vibrations of the glass with PET-MAD, 6 runs (116 atoms): 2,376 to 4,167 s each on 4 vCPUs (AMD EPYC).", "r²SCAN relaxation of the glass in our DFT code, 6 runs (116 atoms): 283 to 1,138 s each on 16 vCPUs (AMD EPYC, Intel Xeon).", "levels of the glass in our DFT code, once with HSE06 and twice with dielectric-dependent PBE0, 6 runs (116 atoms): 295 to 1,042 s each on 16 vCPUs (AMD EPYC, Intel Xeon).", "melt and quench of the insulator on the channel with PET-MAD, 10 runs (280 atoms): 1,260 to 12,471 s each on 16 vCPUs (AMD EPYC).", "r²SCAN relaxation of the stack in our DFT code, 10 runs (280 atoms): 520 to 901 s each on 16 vCPUs (AMD EPYC, Intel Xeon)."]}